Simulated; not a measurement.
{"formula": "YCl3·6H2O", "space_group": "P2/c", "property": "band gap under pressure", "method": {"name": "r²SCAN+rVV10, from cells of slightly less and more volume with the shape and atoms relaxed, at 0 K", "program": "dft", "known_error": "In our tests of r²SCAN on nine mostly stiff crystals without moments, the gap's dE/d ln V was on average 1.0 eV from the measured one and its dE/dP 7 meV per GPa, though a soft crystal's error per GPa can be many times that."}, "notes": ["Its molecules, chains or layers are only weakly bound to one another, so the modulus, and any slope per GPa, is rough.", "The remaining notes are on the crystal's structure and ground state.", "In a crystal of molecules, the gap in r²SCAN+rVV10 was typically 35 to 45% narrower than by G₀W₀ in our tests."], "structure": {"cell": {"a": 7.776, "b": 6.395, "c": 11.876, "beta": 127.18}, "sites": [["Y", "2e", 0, 0.1573, 0.25], ["O", "4g", 0.0531, 0.4222, 0.1398], ["O", "4g", 0.2654, 0.0517, 0.2227], ["O", "4g", 0.3315, 0.308, 0.4359], ["H", "4g", 0.0329, 0.4492, 0.8903], ["H", "4g", 0.1992, 0.4683, 0.1786], ["H", "4g", 0.2474, 0.0911, 0.1363], ["H", "4g", 0.3267, 0.0885, 0.7449], ["H", "4g", 0.37, 0.3437, 0.5285], ["H", "4g", 0.4647, 0.2537, 0.4557], ["Cl", "2f", 0.5, 0.621, 0.25], ["Cl", "4g", 0.2029, 0.163, 0.9441]], "relaxed_in": "r²SCAN+rVV10", "starting_structure": "a calculated one from the Materials Project"}, "values": {"gap_slope_with_pressure_meV_per_GPa": 135, "gap_slope_with_log_volume_eV": -3.66, "least_direct_gap_slope_with_log_volume_eV": -3.95, "hydrostatic_bulk_modulus_GPa": 27.2}, "ground_state": {"method": "r²SCAN+rVV10", "program": "dft", "energy_above_hull_meV_per_atom": 0, "band_gap_eV": 6.06, "magnetic_order": "none"}, "notes_on_the_results": {"notes": ["With 2% less and more volume (steps of 0.02 in ln V), and the shape and atoms relaxed, the pressure changes by +0.57 and −0.52 GPa, which is a bulk modulus of 27.2 GPa. Each 1% of volume changes a by 0.15%, b by 0.46% and c by 0.31%, and the angles too.", "The r²SCAN+rVV10 gap changes by +72 meV when squeezed and by −75 meV when stretched, so dE/d ln V is −3.66 eV and dE/dP is 134.7 meV per GPa.", "The least direct gap changes by +78 meV when squeezed and by −80 meV when stretched, so its dE/d ln V is −3.95 eV and its dE/dP is 145.1 meV per GPa."]}, "run_times": {"this_property": ["r²SCAN+rVV10 relaxation in a fixed cell, 9 runs (44 atoms, 90 k-points): from 14 s (3 steps) to 56 s (5 steps) on 16 vCPUs, summing to 4.7 min.", "r²SCAN+rVV10 single point with band energies, 3 runs (44 atoms, 24 k-points, bands at 37 k-points): 10 to 26 s each on 16 vCPUs (Intel Xeon), summing to 47 s.", "Together these used 87 vCPU-minutes."]}}